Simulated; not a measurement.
{"formula": "C15HClF10N2O2", "space_group": "Cmc2_1", "property": "relaxed structure and formation energy", "method": {"name": "r²SCAN+rVV10", "program": "dft", "known_error": "On molecular and organic crystals with hydrogen in our tests, none with a Hubbard U, it put 14 formation energies 0.1 eV per atom below their measured enthalpies, and made volumes 5% too small, on average. Its competing phases and elements may have used any of our builds. Put on one zero, their energies agreed within 0.13 meV per atom in nine of ten, but about one magnetic run in fifty ended in another state."}, "notes": ["A learned potential took the relaxation's first steps, and DFT finished it. No distortion of lower symmetry was looked for, except any that an order of spins or orbitals brings, so the crystal may be unstable against one.", "The hull is built from a list of measured and predicted phases of these elements, in the same method. Most of those were relaxed by a learned potential and then loosely by DFT, which in a few left the potential's cell as it was.", "The cohesive energy is relative to free atoms, and not to free molecules.", "An organic compound can lie far above the hull and still keep, since its bonds change only over high barriers.", "The groups are judged by their atoms' distances, and leave out bonds to metals.", "A label such as C1 counts that element's sites, in the structure's order.", "The formation energy is relative to graphite, H₂ molecules, O₂ molecules, N₂ molecules, Cl₂ molecules and F₂ molecules.", "Our list of phases has no other structure of this formula, so none was compared.", "In a crystal of molecules, the gap in r²SCAN+rVV10 was typically 35 to 45% narrower than by G₀W₀ in our tests."], "structure": {"cell": {"a": 25.488, "b": 9.907, "c": 5.969}, "sites": [["C", "4a", 0, 0.2527, 0], ["C", "8b", 0.03, 0.2744, 0.3677], ["C", "8b", 0.096, 0.2596, 0.0667], ["C", "8b", 0.117, 0.3561, 0.9234], ["C", "8b", 0.1266, 0.1483, 0.123], ["C", "8b", 0.1671, 0.3421, 0.8365], ["C", "8b", 0.1767, 0.1332, 0.0378], ["C", "8b", 0.197, 0.2305, 0.8948], ["H", "4a", 0, 0.3189, 0.8546], ["O", "8b", 0.0582, 0.2793, 0.5295], ["N", "8b", 0.0443, 0.2715, 0.1461], ["Cl", "4a", 0, 0.0842, 0.8825], ["F", "8b", 0.0888, 0.4638, 0.868], ["F", "8b", 0.1072, 0.0526, 0.2547], ["F", "8b", 0.1866, 0.4356, 0.7001], ["F", "8b", 0.205, 0.0246, 0.0891], ["F", "8b", 0.2454, 0.2172, 0.8155]], "relaxed_in": "r²SCAN+rVV10", "before_relaxation": {"source": "a measured one from the Crystallography Open Database", "space_group": "Cmc2_1", "cell": {"a": 25.723, "b": 10.273, "c": 6.031}, "sites": [["C", "4a", 0, 0.2484, 0], ["C", "8b", 0.0299, 0.2747, 0.3654], ["C", "8b", 0.0955, 0.2571, 0.0674], ["C", "8b", 0.1167, 0.3519, 0.932], ["C", "8b", 0.126, 0.1488, 0.1162], ["C", "8b", 0.1661, 0.3397, 0.8477], ["C", "8b", 0.1752, 0.1361, 0.0346], ["C", "8b", 0.1951, 0.2313, 0.8986], ["H", "4a", 0, 0.3151, 0.8791], ["O", "8b", 0.0575, 0.2819, 0.525], ["N", "8b", 0.0437, 0.2677, 0.1458], ["Cl", "4a", 0, 0.0874, 0.8855], ["F", "8b", 0.0886, 0.4575, 0.8829], ["F", "8b", 0.1064, 0.0545, 0.2444], ["F", "8b", 0.1857, 0.4325, 0.7176], ["F", "8b", 0.2034, 0.03, 0.0807], ["F", "8b", 0.2436, 0.2192, 0.8201]]}}, "values": {"formation_energy_eV_per_atom": -0.701, "energy_above_hull_meV_per_atom": 300, "cohesive_energy_eV_per_atom": 5.33, "band_gap_eV": 3.28, "gap_is_direct": false, "least_direct_gap_eV": 3.29, "density_g_per_cm3": 2.06, "volume_Å3_per_atom": 12.16, "magnetic_order": "none", "covalent_groups_of_non_metals_per_formula_unit": {"C15HClF10N2O2": 1}, "dimensions_of_bonding": 0, "is_polar": true, "nearest_neighbours_Å": {"C–H": 1.09, "C–O": 1.21, "C–F": 1.33, "C–N": 1.37, "C–C": 1.38, "C–Cl": 1.81}, "neighbours": {"C1": "1 H at 1.09 Å, 2 N at 1.44 Å (N–C–N 103°) and 1 Cl at 1.81 Å", "C2": "1 O at 1.21 Å, 1 N at 1.37 Å and 1 C at 1.53 Å", "C3": "2 C at 1.39 Å and 1 N at 1.41 Å", "C4, C5, C6, C7 and C8": "1 F at 1.33 Å and 2 C at 1.38 to 1.39 Å", "H": "1 C at 1.09 Å", "O": "1 C at 1.21 Å", "N": "3 C (1 at 1.37, 1 at 1.41 and 1 at 1.44 Å)", "Cl": "1 C at 1.81 Å", "F1, F2, F3, F4 and F5": "1 C at 1.33 Å"}, "lowest_mixture_of_other_formulas": [{"formula": "CF4", "space_group": "C2/c", "share_of_atoms": 0.403, "formation_energy_eV_per_atom": -2.036, "structure_is_from": "the Materials Project"}, {"formula": "C", "share_of_atoms": 0.363}, {"formula": "CO2", "space_group": "Pa-3", "share_of_atoms": 0.097, "formation_energy_eV_per_atom": -1.384, "structure_is_from": "the Materials Project"}, {"formula": "N2", "space_group": "P4_2/mnm", "share_of_atoms": 0.057, "formation_energy_eV_per_atom": -0.047, "structure_is_from": "the Materials Project"}, {"formula": "NH4Cl", "space_group": "P-43m", "share_of_atoms": 0.048, "formation_energy_eV_per_atom": -0.706, "structure_is_from": "the Materials Project"}, {"formula": "C2Cl6", "space_group": "Pnma", "share_of_atoms": 0.032, "formation_energy_eV_per_atom": -0.301, "structure_is_from": "the Materials Project"}], "energy_above_that_mixture_meV_per_atom": 300}, "measured": ["Measured at 173 K: a = 25.723 Å, b = 10.273 Å and c = 6.031 Å (Hobbs et al., New Journal of Chemistry, 2010; COD 7053432). The relaxed volume is 5.4% smaller. In the measured cell, the relaxed fractional coordinates put every atom within 0.14 Å of its measured place."], "notes_on_the_results": {"notes": ["Its volume ends 5% smaller than in the measured structure from which it began. The calculation leaves out thermal and zero-point expansion.", "The strongest bonds, judged by their lengths, form separate C₁₅HO₂N₂ClF₁₀ groups, and the shortest contact between those is H–O at 2.47 Å. Between atoms other than H it is O–F at 2.83 Å.", "No moments survive from a start with parallel spins.", "The band gap is indirect, from Γ to the zone-boundary point k = (0.5, 0.5, 0). The least direct gap lies at the zone-boundary point k = (0.5, 0.5, 0). Here k is in the reciprocal axes of the conventional cell."]}, "run_times": {"relaxation_and_ground_state": ["The learned potential PET-MAD, first guess at the structure, which DFT may not use (62 atoms): 34 s on 4 vCPUs (AMD EPYC).", "r²SCAN+rVV10 single point (62 atoms, 12 k-points, spin-polarised): 28 s on 16 vCPUs (Intel Xeon).", "r²SCAN+rVV10 relaxation, 2 runs (62 atoms): 33 s (12 k-points, 12 steps) and 48 s (60 k-points, 2 steps) on 16 vCPUs.", "r²SCAN+rVV10 single point with band energies, 2 runs (62 atoms, 12 k-points): 50 s (bands at 21 k-points) and 1.8 min (bands at 59 k-points) on 16 vCPUs (Intel Xeon).", "Together these used 73 vCPU-minutes."]}}